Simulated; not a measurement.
{"formula": "La2Zn4Al3Si", "space_group": "P-4m2", "property": "optical response and colour of a metal", "method": {"name": "r²SCAN", "program": "dft", "known_error": "In our tests on 21 metals, its reflectance near 633 nm missed the measured one by 4 percentage points in the median, but by 19 to 28 in copper, TiN and AuAl₂, and in an earlier test by 38 in VN."}, "notes": ["The spectrum is that of independent particles, without local fields or spin–orbit coupling. The free electrons' damping isn't calculated, but taken as 0.1 eV. The transitions between bands are smeared by 0.1 eV, and their lifetimes, which would smooth peaks and dips, are left out.", "A reflectance is a flat surface's at normal incidence, and the colour is that of its mirror reflection in daylight. They and ε are means over polarisations. The film is free-standing and has that mean ε, and the sunlight is AM1.5G. The sphere is far smaller than the wavelength, and a value for a range is a mean over photon energy.", "r²SCAN misplaces the f levels of La, so the transitions from or to them are unreliable.", "The lowest plasmon is taken as the first energy at which ε₁ rises through zero with an ε₂ under 2, or under 5 if that zero is sharp. The strongest peak of energy loss can lie far higher. Over 8 eV ε₁ often grazes zero, so the plasmon can be many eV wide, and another zero could have counted. Its energy hasn't been tested against measurement."], "structure": {"cell": {"a": 4.31, "c": 10.538}, "sites": [["La", "2g", 0, 0.5, 0.2516], ["Zn", "1a", 0, 0, 0], ["Zn", "1b", 0.5, 0.5, 0], ["Zn", "2g", 0, 0.5, 0.6321], ["Al", "1c", 0.5, 0.5, 0.5], ["Al", "2g", 0, 0.5, 0.8698], ["Si", "1d", 0, 0, 0.5]], "relaxed_in": "r²SCAN", "starting_structure": "a calculated one from the Alexandria database"}, "values": {"unscreened_plasma_energy_of_free_electrons_eV": 3.58, "least_unscreened_plasma_energy_over_polarisations_eV": 2.61, "polarisation_of_plasmon_and_onset": "across c", "lowest_plasmon_eV": 13.33, "interband_onset_eV": null, "reflectance_percent": {"450 nm": 59, "550 nm": 60, "633 nm": 60, "650 nm": 59}, "permittivity_at_633_nm": {"ε1": -1.2, "ε2": 28}, "interband_ε2": {"0.5 eV": 91, "0.75 eV": 54, "1 eV": 37, "1.25 eV": 30, "1.5 eV": 29, "2 eV": 28, "3 eV": 17, "5 eV": 7.5}, "plasmonic_quality_−ε1/ε2_at_633_nm": 0.04, "colour_CIELAB": {"L*": 82, "a*": 0, "b*": 1, "C*": 1}, "sunlight_absorbed_by_an_opaque_piece_percent": 38, "daylight_through_a_10_nm_film_percent": 17, "width_of_hyperbolic_range_eV": 0.0, "absorption_of_a_small_sphere_in_water_um2_per_um3": {"400 to 700 nm": 12, "700 to 1350 nm": 4.6}, "mean_interband_ε2_from_800_to_2500_nm": 44}, "ground_state": {"method": "r²SCAN", "program": "dft", "energy_above_hull_meV_per_atom": 56, "magnetic_order": "none"}, "notes_on_the_results": {"notes": ["The free electrons' plasma energy is 3.58 eV (4.0 across c and 2.6 along c). The plasmon is given for light polarised across c, where the crystal conducts best. That polarisation's ε₁ first rises through zero at 1.26 eV, but with an ε₂ of 29 that is too damped to count as a plasmon. The lowest zero that is sharp, or has little loss, is the plasmon at 13.33 eV.", "For light polarised across c, the ε₂ of the transitions between bands is already over 1 at 0.3 eV, the lowest energy that is looked at, so no onset is given. A clear window, in which it stays under 1 just above the plasmon, is looked for only where the plasmon lies under 5 eV.", "At 633 nm, depending on the polarisation, it reflects 62% across c and 56% along c, a contrast of 6 points.", "The absorption of a small sphere of it in water has no strong, clear peak between 0.5 and 5 eV, but rises to 66 μm² per μm³ by 5 eV. The sphere's plasmon needs ε₁ near −3.5 and a small ε₂.", "From 1.27 eV to 1.86 eV, ε₁ is negative for one polarisation and positive for another, and that is the widest of several such stretches. But to count as hyperbolic it has to be larger in size than ε₂ in both, and no such range is 0.05 eV wide. Within that stretch it comes nearest at 1.56 eV, where ε is 3.5 + 29i across c and −3.1 + 26i along c."]}, "run_times": {"this_property": ["r²SCAN single point with independent-particle optics (10 atoms, 294 k-points, 147-point k-mesh for the optics, 123 bands, k·p interpolation between the k-points): 83 s on 4 vCPUs (AMD EPYC)."]}}